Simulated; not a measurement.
{"formula": "LiCdZn2F8", "space_group": "C2/m", "property": "magnetic ground state among collinear orders", "method": {"name": "r²SCAN", "program": "dft", "known_error": "On oxides and halides that come out as metals without a U in our tests, it told rightly whether a magnet has a net moment or is an antiferromagnet in 25 of 44, and gave moments to 32 of 38 that have no magnetic order. Its competing phases and elements may have used any of our builds. Put on one zero, their energies agreed within 0.13 meV per atom in nine of ten, but about one magnetic run in fifty ended in another state."}, "notes": ["The moments are spins alone, and a site's is that within a sphere whose radius is about 0.4 of its atom's shortest bond.", "A label such as F1 counts that element's sites, in the structure's order.", "Without a U, r²SCAN can turn an insulating oxide or halide with moments into a metal.", "r²SCAN can give a metal moments that are too large, or that the real one lacks, and can choose the wrong order."], "caution": "Some of these results are doubtful; see the notes after them.", "values": {"magnetic_order": "ferromagnetic", "kind_of_order_is_decided_in_this_method": false, "net_moment_μB_per_formula_unit": 1.0, "magnetisation_T": 0.081, "site_moments_μB": {"Cd": 0.06, "Zn": 0.14, "F1": 0.08, "F2": 0.06, "F3": 0.1}, "spin_polarisation_at_fermi_level_percent": -99, "whole_band_gap_of_the_insulating_spin_eV": 5.24, "list_of_orders": [{"order": "parallel spins", "energy_meV_per_magnetic_atom": 0}, {"order": "no moments", "energy_meV_per_magnetic_atom": 23}]}, "structure": {"cell": {"a": 6.874, "b": 6.593, "c": 6.327, "beta": 91.57}, "sites": [["Li", "2a", 0, 0, 0], ["Cd", "2c", 0, 0, 0.5], ["Zn", "4i", 0.5005, 0, 0.7641], ["F", "4i", 0.3057, 0, 0.0045], ["F", "4i", 0.3202, 0, 0.5091], ["F", "8j", 0.0013, 0.2094, 0.7647]], "relaxed_in": "r²SCAN", "starting_structure": "a calculated one from the Alexandria database"}, "ground_state": {"method": "r²SCAN", "program": "dft", "energy_above_hull_meV_per_atom": 34}, "notes_on_the_results": {"notes": ["A rougher run with slight opposed spins ended close enough in energy to parallel spins that those may not be the lowest, so the kind of order isn't decided.", "By their coarse meshes of k-points, the list's energies can be several meV off.", "The polarisation is averaged over about 0.1 eV, and is negative since it favours the minority spin.", "This is the lowest state found from seven collinear starts. The list's distances and energies, per Zn, are from rougher runs with fewer k-points, on the structure relaxed from parallel spins. With the two compared states relaxed and with the full k-points, the best other state lies 21 meV per Zn higher. One rougher run, whose opposed spins are slight within the atomic spheres, ended 7.0 meV per Zn above parallel spins, and isn't counted among the other states. So parallel spins may lead by less or not at all.", "The ground state's Fermi level lies about 0.4 eV below a gap of about 4.7 eV, with 1 hole between them for every 12 atoms. It is a half-metal, with its gap in the majority spin."]}}